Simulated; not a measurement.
{"formula": "YZr4Zn5", "space_group": "P4/mmm", "property": "orbital make-up of the electronic states", "method": {"name": "r²SCAN, with Löwdin's projections of the states", "program": "our DFT code", "known_error": "In our tests on 61 crystals, our DFT code and VASP agreed within 0.05 eV on a centre and 1 point on a share nine times in ten, but another choice of orbitals often changes a share by 10 to 60% of itself, and typically moves a centre by 0.1 eV, or by 0.3 for an early metal's d and 0.7 for a metal's p."}, "notes": ["Our DFT code projects the states on free atoms' orbitals, made orthogonal by Löwdin's method, and our own script averages over energy, so counts and shares are approximate.", "A shell's centre is the mean energy of the middle 80% of its filled states, over all its element's atoms, and its marks are the means around their 10% and 90% points. Its count includes its share of the bonds, so a formally empty shell has one too.", "In our tests against measurement (in arXiv:1505.05245 and arXiv:2007.11150), r²SCAN put the d states of Zn and Cd 1.6 to 3.2 eV too high.", "Energies are from the Fermi level, and states are counted down to −17 eV. A shell may have gaps between its marks, so its centre is a mean and needn't be a level. Weight in a distant band can pull a mark far out, and the centre too.", "Densities of states are of both spins, and are converged to about 5%, except beside narrow peaks and in dips. Those at the Fermi level are averaged over about 0.1 eV, so beside a steep edge they take in its tail.", "The rest of the states lies in shells that aren't named, such as most elements' outer s, or in no orbital, as between the atoms. Most metals' empty p shells aren't projected on, so their neighbours' counts and shares take in part of that weight.", "The d shell of Y is wide enough to take in part of the neighbours' states, so its weight in the filled states and at the Fermi level can be too high."], "structure": {"cell": {"a": 3.369, "c": 16.828}, "sites": [["Y", "1a", 0, 0, 0], ["Zr", "2g", 0, 0, 0.2078], ["Zr", "2g", 0, 0, 0.4026], ["Zn", "1d", 0.5, 0.5, 0.5], ["Zn", "2h", 0.5, 0.5, 0.1137], ["Zn", "2h", 0.5, 0.5, 0.3054]], "relaxed_in": "r²SCAN", "starting_structure": "a calculated one from the Alexandria database"}, "values": {"filled_shells": {"Y 4d": {"electrons_per_atom": 2.6, "centre_eV": -1.74, "lower_mark_eV": -4.9, "upper_mark_eV": -0.2}, "Zr 4d": {"electrons_per_atom": 3.5, "centre_eV": -1.67, "lower_mark_eV": -4.9, "upper_mark_eV": -0.3}, "Zn 3d": {"electrons_per_atom": 9.9, "centre_eV": -7.24, "lower_mark_eV": -7.4, "upper_mark_eV": -7.1}}, "states_at_the_fermi_level_per_eV_per_atom": 0.43, "mean_states_per_eV_per_atom_in_ranges_from_the_fermi_level": {"−1.5 to 0 eV": 0.76, "−0.3 to 0 eV": 0.62, "0 to 0.3 eV": 0.37, "0 to 1.5 eV": 0.67}, "shares_at_the_fermi_level_percent": {"Zr 4d": 57, "Y 4d": 24, "Zn 3d": 1, "the rest": 18}, "states_at_the_fermi_level_per_eV_per_atom_of_its_element": {"Y 4d": 1.03, "Zr 4d": 0.61, "Zn 3d": 0.01}}, "ground_state": {"method": "r²SCAN", "program": "our DFT code", "energy_above_hull_meV_per_atom": 16, "magnetic_order": "none"}, "notes_on_the_results": {"notes": ["Within 1.5 eV of the Fermi level the density of states, per eV and atom and averaged over about 0.1 eV, is highest (1.08) at −0.50 eV. It stays above half of that from −2.18 to −0.12 eV, which reaches beyond those 1.5 eV. Within 1.5 eV of the Fermi level it is lowest (0.34) at +0.20 eV."]}, "run_times": {"this_property": ["Our DFT code, r²SCAN single point with density of states (10 atoms, 363 k-points, 1,444-point k-mesh for the density of states): 17 s on 16 vCPUs (AMD EPYC)."]}}